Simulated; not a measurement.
{"formula": "Ba2Sr3Sb3", "space_group": "P6_3/mcm", "property": "Mössbauer parameters", "of": {"nucleus": "121Sb"}, "method": {"name": "r²SCAN+rVV10", "program": "dft", "known_error": "In our tests its isomer shifts missed 16 measured ones by 0.5 mm/s on average, and its quadrupole couplings missed 83 measured ones of various elements, three of them Sb's, by 10% in the median."}, "notes": ["The parameters are for atoms at rest. Velocities are for the γ ray of 37.13 keV. The coupling is eQVzz, for the ground level's tabulated quadrupole moment Q of −543 mb (Stone, IAEA, INDC(NDS)-0833, 2021).", "The hyperfine field rests on the calculated magnetic order, leaves out its orbital and dipolar parts, and isn't given as a value. At Sb in Pd₂MnSb it was 15% too large (Phys. Rev. C 13, OSTI 7362589).", "The isomer shift is against InSb, from the density at the nucleus by a straight line that is fitted to the measured shifts of 16 sites. In our tests that line put InSb itself at +0.47 mm/s, and not at zero. How well it ranks similar crystals hasn't been tested.", "Spin–orbit coupling is left out, which can move the gradients at and beside Sb. In our tests it moved some heavy elements' by next to nothing, and Bi's in Bi₂Se₃ by over half.", "The gradients are those of the magnetic state, whose order, uneven filling of the orbitals or slight distortion can give a site a gradient or an asymmetry that the structure's symmetry forbids.", "Where the asymmetry is near 1, the signs and Vzz's axis say little."], "caution": "The crystal's structure or ground state is in some doubt; see the notes after the results.", "values": {"sites": {"Sb": {"isomer_shift_mm_per_s": 1.16, "quadrupole_coupling_mm_per_s": 2.66, "Vzz_1e21_V_per_m2": 6.07, "asymmetry": 0.99, "contact_hyperfine_field_T": null}}}, "structure": {"cell": {"a": 9.742, "c": 7.618}, "sites": [["Ba", "4d", "1/3", "2/3", 0], ["Sr", "6g", 0.2542, 0, 0.25], ["Sb", "6g", 0.6155, 0, 0.25]], "relaxed_in": "r²SCAN+rVV10", "starting_structure": "a calculated one from the Alexandria database"}, "ground_state": {"method": "r²SCAN+rVV10", "program": "dft", "energy_above_hull_meV_per_atom": 20, "magnetic_order": "ferromagnetic", "kind_of_order_is_decided_in_this_method": false}, "notes_on_the_results": {"notes": ["At Sb the asymmetry is so near 1 that the quadrupole coupling and Vzz have no sign.", "At Sb the calculation gives a contact hyperfine field of +3.9 T, counted as positive along the crystal's net spin moment.", "By Löwdin's projections, Sb's valence shell holds 1.50 s and 3.99 p electrons, of which the p orbital along the axis of Vzz holds 1.33 electrons, and the two across it 1.33 each on average. These counts move charge from anions to cations, so they compare only between sites with like neighbours, and to about 0.03 electron. In our tests an imbalance of under 0.2 electron followed the gradient poorly. In a few test crystals an s electron was worth about −19 mm/s of shift, and a p electron +1.", "The remaining notes are on the crystal's structure and ground state.", "The magnetic order is undecided, since a rougher run with opposed spins, which are slight within the atomic spheres, ended near or below parallel spins and wasn't followed up. DFT often gives a metal weak moments that the real one lacks, so this one's may not be real."]}, "run_times": {"this_property": ["r²SCAN+rVV10 single point with electric field gradients, 2 runs (16 atoms, spin-polarised): 59 s (175 k-points) and 93 s (441 k-points) on 16 vCPUs (AMD EPYC).", "r²SCAN+rVV10 single point (16 atoms, 175 k-points, spin-polarised): 67 s on 16 vCPUs (AMD EPYC).", "Together these used 58 vCPU-minutes."]}}